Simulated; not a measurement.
{"formula": "PrRu4Sb12", "space_group": "Im-3", "property": "core-level shift in X-ray photoemission", "of": {"line": "Pr 3d", "reference": "fcc praseodymium, in space group 225"}, "method": {"name": "r²SCAN without spin–orbit coupling, with a core electron lifted to the Fermi level on one atom in a supercell of 34 atoms, and the valence electrons relaxed (ΔSCF). Our own script subtracts the reference crystal's result", "program": "VASP 6.6.1", "known_error": "We have set no line of Pr against a measurement, and it may miss by more than other elements' did. In our tests on 43 lines of metals it missed the measured shifts by 0.3 eV on average, and Pd's and Pt's in intermetallics were about 0.6 too high."}, "notes": ["The 4f shell of Pr is frozen as in the trivalent ion, so it neither screens a hole nor couples to it. A real line is a multiplet, and lies several eV away if the ion has another valence.", "A positive shift is a higher binding energy than the reference's. The initial-state part is from the level's depth in the ground state, and the screening part is positive where the hole is screened less well than in the reference. Satellites, vibrations and surfaces are left out.", "The level's depth is from the crystal's own cell, and the screening part from two runs of the supercell with the same settings, with the hole and without. There the hole's atom is a species of its own, and the others may have softer PAW files.", "The reference was calculated at its structure as relaxed in r²SCAN.", "The remaining notes are on the crystal's structure and ground state.", "Pr is calculated as trivalent, with its 4f electrons held in the core, so their moment and levels are left out. Its PAW file is pslibrary's, regenerated with an added f projector that was set by agreement with VASP.", "The ground state's values with spin–orbit coupling are our DFT code's without it, plus the changes that VASP finds in r²SCAN, since our DFT code can't add it with our PAW files that hold 4f electrons in the core."], "structure": {"cell": {"a": 9.334}, "sites": [["Pr", "2a", 0, 0, 0], ["Ru", "8c", 0.25, 0.25, 0.25], ["Sb", "24g", 0, 0.1579, 0.341]], "relaxed_in": "r²SCAN", "starting_structure": "a calculated one from the Open Quantum Materials Database"}, "values": {"binding_energy_shift_eV": 1.55, "initial_state_part_eV": 1.26, "screening_part_eV": 0.29, "counted_from": "the Fermi level", "reference_counted_from": "the Fermi level"}, "ground_state": {"method": "r²SCAN", "program": "our DFT code", "energy_above_hull_meV_per_atom": 0, "magnetic_order_without_4f_moments": "none"}, "notes_on_the_results": {"notes": ["Only the shift is given, since we have no measured line of the reference to set a scale."]}, "run_times": {"this_property": ["VASP, r²SCAN ground state with its core levels, 2 runs: 20 s (1 atom, 18×18×18 k-mesh) and 5.7 min (17 atoms, 6×6×6 k-mesh) on 16 vCPUs.", "VASP, r²SCAN ΔSCF core-level binding energy from a ground state and a core-hole run, 2 runs: 2.3 min (27 atoms, 3×3×3 k-mesh) and 4.0 min (34 atoms, 32 k-points) on 16 vCPUs.", "Together these used 3.3 vCPU-hours.", "Its runs, timed or not, include those on its reference."]}}